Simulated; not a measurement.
{"material": "amorphous SiO₂/largely crystalline HfO₂ with an oxide layer of 50% Ba and 50% Sr", "family": "dipole layers between amorphous silica and largely crystalline hafnia", "design": {"dopant": "Ba", "codopant": "Sr", "share": 50}, "added_cations_1e14_per_cm2": {"Ba": 3.63, "Sr": 3.63}, "method": "Learned potentials made this structure. NEP89 quenched the two films, and PET-MAD relaxed them, and then, with every mass set to 25 u, melted the middle of the stack at 5000 K, held it at 3200 K for 4.5 ps, cooled it to 1400 K in 9 ps and then to 100 K, and relaxed it. r²SCAN at 500 eV (PAW, Γ point, dipole correction) then relaxed it for up to 12 steps, towards 0.12 eV/Å. Atoms tagged 0 stayed where the potentials put them, and those tagged 2 moved as one body. The undoped stacks' and crystalline oxides' values were calculated beforehand in the DFT code, with the same PAW files. A threshold shift is the vacuum step of a blank, which is the same stack with a layer of HfO₂, less this stack's.", "check_against_measurements": "This method missed its check: for six elements, differences between mean shifts were 0.32 V off, where 0.25 was allowed and predicting no change gives 0.44. That supports a large change's direction, and not its size. The other quantities are unchecked. No measured shift was compared for Ba. Measured with Sr alone, in other stacks: the most negative of five caps of unknown dose (Kirsch et al., Applied Physics Letters, 2008), whose shifts were 0.25 to 0.6 V in size (Sivasubramani et al., VLSI Symposium 2007).", "limits": "There is no silicon channel, gate metal or fixed charge, and the layer was put at the interface by hand. The potentials have no explicit long-range electrostatics. PET-MAD's energies favour large dipoles more than r²SCAN's do, so it probably exaggerates differences between layers. The slab's free faces can set its gap. The melt's height is fixed by an assumed volume for each oxide, which the added thickness mostly repeats.", "note": "This is one small glass. Its step scatters from glass to glass by 0.6 to 1.2 V, depending on the layer, so only the mean of many is a prediction. A state's shares are as the DFT code divides it among the atoms, and another division would give other shares.", "zero_of_the_shifts": "The blank only adds HfO₂ to HfO₂, which should shift nothing, yet its vacuum step lies 0.26 ± 0.05 V from that of the stack with no layer, for an unknown cause. So the zero of these shifts is unsure by about that much, and those from the blank were mostly more negative than the measured ones.", "threshold_shift_of_all_cells_V": {"mean": -1.174, "standard_error": 0.09, "cells": 127, "mean_from_the_stack_with_no_layer": -0.912}, "r2SCAN": {"vacuum_step_hafnia_less_silica_eV": -0.441, "slab_gap_eV": 3.959, "highest_filled_state_shares": {"O": 0.95, "Si": 0.0, "Hf": 0.03, "Sr": 0.01, "Ba": 0.0}, "lowest_empty_state_shares": {"O": 0.67, "Si": 0.24, "Hf": 0.01, "Sr": 0.03, "Ba": 0.04}, "threshold_shift_V": -0.535, "largest_force_left_eV_per_angstrom": 0.068, "dopants": {"Ba": {"effective_coordination_number": 5.43, "oxygen_bond_angstrom": 2.683, "share_of_its_oxygens_on_Si": 0.68, "share_of_its_oxygens_on_Hf": 0.42}, "Sr": {"effective_coordination_number": 5.01, "oxygen_bond_angstrom": 2.508, "share_of_its_oxygens_on_Si": 0.43, "share_of_its_oxygens_on_Hf": 0.62}}, "Si_O_Si_bridges": 43, "oxygens_on_one_Si": 10, "O_O_bonds": 0}, "structure_from_the_learned_potentials": {"cell_angstrom": [10.5, 10.5, 30.0], "elements": "O O O O O O Si O Si Si Si O O O O O Si Si Si O O O O O O Si Si Si O O O Si O O O O Si O O O O Si O O O O Si Si O O Si Si O O Si O O O O O Si Si Si Si O O O Si O O O Si O O Hf O O Hf O Hf O O O Hf O Hf O O O O Hf O Hf Hf Hf Hf O O O O O O Hf O O O Hf O Hf O O O O Hf O O Hf Hf O O O Hf O O Hf O Hf O O O Hf Hf O O O Hf Hf O O O O Hf O O Sr O Sr Ba O O O Sr O Ba O Sr Ba O Ba O", "tags": "1011100110110100010100100110001000010111100100001000111100111110010101012111221222212211122121112112112221111211222212122112211221112212211122211111111111111111", "positions_angstrom": [[7.632, 2.302, 10.305], [5.072, 6.774, 6.743], [5.648, 5.994, 10.314], [8.942, 3.31, 12.257], [1.523, 8.131, 12.127], [7.881, 7.636, 6.406], [1.552, 8.604, 6.748], [5.738, 9.389, 10.685], [4.189, 5.322, 10.109], [4.148, 9.952, 6.581], [7.014, 8.841, 9.833], [3.299, 8.538, 10.405], [2.979, 3.093, 6.65], [3.724, 2.019, 12.703], [3.766, 5.393, 8.473], [9.77, 1.144, 8.838], [4.413, 2.364, 6.882], [4.226, 9.648, 11.12], [8.202, 1.289, 9.241], [4.178, 3.861, 10.824], [1.189, 4.68, 8.232], [5.832, 3.13, 6.574], [1.671, 0.295, 12.657], [2.469, 7.542, 7.613], [9.342, 5.638, 5.685], [2.214, 7.407, 10.832], [3.152, 0.634, 13.327], [9.357, 4.074, 6.131], [6.7, 7.83, 8.598], [0.802, 9.751, 7.612], [1.108, 6.867, 9.838], [0.252, 5.694, 9.093], [4.373, 0.968, 6.034], [9.897, 6.681, 8.093], [2.63, 5.498, 6.15], [7.762, 5.442, 11.795], [3.447, 0.871, 9.035], [7.769, 1.06, 12.714], [0.612, 9.959, 10.341], [6.167, 3.073, 12.382], [10.213, 5.539, 12.892], [7.42, 2.819, 6.854], [1.883, 1.278, 8.852], [4.332, 4.396, 13.586], [0.444, 3.66, 6.044], [4.423, 2.023, 8.47], [1.805, 4.212, 6.775], [0.62, 0.262, 8.851], [7.632, 7.799, 10.922], [3.784, 10.035, 8.173], [9.432, 7.019, 6.552], [6.34, 7.835, 7.02], [4.123, 9.857, 12.748], [9.901, 4.929, 10.246], [6.639, 6.545, 11.503], [3.156, 6.124, 11.147], [8.34, 2.939, 5.445], [7.462, 1.465, 7.787], [5.845, 7.138, 12.747], [3.773, 0.584, 10.56], [4.544, 3.387, 12.373], [9.296, 4.889, 11.798], [7.023, 6.577, 17.208], [3.541, 6.37, 7.198], [8.438, 3.956, 7.53], [7.866, 10.184, 9.598], [2.795, 9.296, 5.876], [7.578, 2.422, 11.936], [5.598, 9.187, 6.456], [9.926, 9.508, 12.873], [0.24, 7.899, 6.009], [0.733, 9.607, 11.961], [7.81, 3.101, 22.536], [1.782, 9.52, 18.458], [2.149, 6.528, 20.432], [3.52, 8.206, 15.945], [7.809, 10.102, 22.537], [3.971, 1.348, 23.034], [8.482, 2.87, 18.548], [1.305, 6.597, 24.129], [7.853, 1.35, 24.494], [10.337, 6.599, 22.735], [10.336, 3.098, 22.737], [7.747, 2.91, 20.457], [2.6, 4.847, 24.505], [1.306, 3.097, 24.129], [1.223, 8.45, 20.64], [5.954, 5.281, 17.339], [9.053, 1.38, 20.916], [7.853, 4.849, 24.492], [6.56, 3.096, 24.123], [3.711, 8.232, 20.914], [9.223, 4.848, 23.021], [4.709, 4.838, 19.004], [5.206, 1.397, 19.234], [8.714, 1.197, 17.484], [0.159, 1.347, 24.549], [3.688, 4.899, 20.87], [3.471, 6.658, 18.716], [5.413, 1.346, 24.555], [6.59, 8.605, 20.437], [9.258, 10.13, 18.714], [1.306, 10.096, 24.129], [0.159, 4.848, 24.551], [2.559, 6.601, 22.547], [10.42, 1.691, 16.63], [2.315, 3.065, 20.45], [1.126, 4.686, 20.436], [7.865, 10.227, 20.321], [10.336, 10.097, 22.738], [8.203, 6.468, 18.427], [3.227, 3.431, 18.712], [5.084, 10.097, 22.742], [6.56, 6.596, 24.122], [2.6, 1.35, 24.506], [5.412, 8.346, 24.554], [5.013, 8.117, 19.349], [9.223, 1.348, 23.022], [7.696, 1.118, 15.806], [2.558, 3.102, 22.546], [7.81, 6.601, 22.536], [7.732, 6.734, 20.419], [5.935, 3.368, 19.57], [2.601, 8.35, 24.503], [3.972, 8.347, 23.032], [9.068, 8.306, 20.702], [0.053, 8.591, 18.889], [5.413, 4.847, 24.554], [7.852, 8.349, 24.491], [8.608, 4.854, 20.763], [2.506, 10.099, 20.327], [2.114, 7.408, 17.013], [0.158, 8.346, 24.551], [5.084, 3.097, 22.742], [6.546, 1.254, 20.824], [6.56, 10.096, 24.124], [9.224, 8.347, 23.021], [1.697, 6.09, 15.691], [3.796, 1.406, 20.869], [0.256, 8.244, 16.841], [5.084, 6.596, 22.74], [3.971, 4.847, 23.033], [2.558, 10.103, 22.547], [5.852, 6.25, 19.958], [10.051, 6.892, 14.83], [1.482, 1.336, 19.858], [10.058, 4.717, 18.546], [5.886, 3.242, 15.577], [4.24, 10.018, 19.05], [3.126, 0.707, 14.906], [0.879, 6.692, 18.801], [3.602, 6.647, 13.958], [6.877, 0.37, 18.552], [9.972, 1.518, 14.113], [7.766, 6.674, 15.794], [2.189, 1.166, 17.21], [5.34, 9.991, 16.225], [6.108, 7.889, 17.613], [7.417, 9.199, 13.233], [4.771, 1.721, 17.304]]}, "structure_after_r2SCAN": {"cell_angstrom": [10.5, 10.5, 30.0], "elements": "O O O O O O Si O Si Si Si O O O O O Si Si Si O O O O O O Si Si Si O O O Si O O O O Si O O O O Si O O O O Si Si O O Si Si O O Si O O O O O Si Si Si Si O O O Si O O O Si O O Hf O O Hf O Hf O O O Hf O Hf O O O O Hf O Hf Hf Hf Hf O O O O O O Hf O O O Hf O Hf O O O O Hf O O Hf Hf O O O Hf O O Hf O Hf O O O Hf Hf O O O Hf Hf O O O O Hf O O Sr O Sr Ba O O O Sr O Ba O Sr Ba O Ba O", "tags": "1011100110110100010100100110001000010111100100001000111100111110010101012111221222212211122121112112112221111211222212122112211221112212211122211111111111111111", "positions_angstrom": [[7.645, 2.337, 10.27], [5.072, 6.774, 6.743], [5.694, 6.034, 10.217], [8.994, 3.303, 12.225], [1.607, 8.094, 12.1], [7.881, 7.636, 6.406], [1.552, 8.604, 6.748], [5.803, 9.349, 10.678], [4.263, 5.303, 10.075], [4.148, 9.952, 6.581], [7.073, 8.831, 9.821], [3.375, 8.486, 10.392], [2.979, 3.093, 6.65], [3.764, 2.056, 12.572], [3.766, 5.393, 8.473], [9.77, 1.144, 8.838], [4.413, 2.364, 6.882], [4.298, 9.618, 11.092], [8.202, 1.289, 9.241], [4.361, 3.839, 10.757], [1.189, 4.68, 8.232], [5.832, 3.13, 6.574], [1.78, 0.279, 12.468], [2.469, 7.542, 7.613], [9.342, 5.638, 5.685], [2.28, 7.355, 10.803], [3.214, 0.667, 13.2], [9.357, 4.074, 6.131], [6.7, 7.83, 8.598], [0.802, 9.751, 7.612], [1.136, 6.847, 9.834], [0.252, 5.694, 9.093], [4.373, 0.968, 6.034], [9.897, 6.681, 8.093], [2.63, 5.498, 6.15], [7.749, 5.351, 11.7], [3.447, 0.871, 9.035], [7.986, 0.934, 12.542], [0.632, 9.897, 10.282], [6.267, 2.931, 12.427], [10.199, 5.605, 12.824], [7.42, 2.819, 6.854], [1.883, 1.278, 8.852], [4.502, 4.451, 13.467], [0.444, 3.66, 6.044], [4.423, 2.023, 8.47], [1.805, 4.212, 6.775], [0.62, 0.262, 8.851], [7.735, 7.76, 10.851], [3.784, 10.035, 8.173], [9.432, 7.019, 6.552], [6.34, 7.835, 7.02], [4.204, 9.882, 12.705], [9.91, 4.898, 10.213], [6.715, 6.526, 11.396], [3.205, 6.062, 11.109], [8.34, 2.939, 5.445], [7.462, 1.465, 7.787], [5.954, 7.111, 12.655], [3.827, 0.545, 10.528], [4.674, 3.37, 12.319], [9.31, 4.88, 11.761], [7.46, 7.316, 16.719], [3.541, 6.37, 7.198], [8.438, 3.956, 7.53], [7.892, 10.182, 9.564], [2.795, 9.296, 5.876], [7.682, 2.336, 11.91], [5.598, 9.187, 6.456], [10.071, 9.447, 12.854], [0.24, 7.899, 6.009], [0.82, 9.571, 11.887], [8.326, 3.862, 22.013], [2.272, 10.242, 17.939], [2.619, 7.279, 19.96], [4.023, 8.593, 15.475], [8.325, 10.863, 22.014], [4.487, 2.108, 22.51], [8.898, 3.698, 18.029], [1.822, 7.357, 23.605], [8.37, 2.11, 23.97], [10.854, 7.359, 22.211], [10.853, 3.859, 22.213], [8.207, 3.693, 19.952], [3.117, 5.608, 23.981], [1.822, 3.857, 23.606], [1.714, 9.223, 20.152], [6.371, 6.052, 16.831], [9.528, 2.165, 20.372], [8.369, 5.61, 23.968], [7.077, 3.857, 23.6], [4.212, 9.004, 20.399], [9.739, 5.608, 22.498], [5.155, 5.574, 18.496], [5.698, 2.13, 18.728], [9.152, 1.974, 17.082], [0.676, 2.108, 24.026], [4.182, 5.643, 20.355], [3.927, 7.41, 18.252], [5.93, 2.107, 24.031], [7.086, 9.34, 19.918], [9.739, 10.886, 18.245], [1.823, 10.857, 23.606], [0.675, 5.609, 24.027], [3.076, 7.361, 22.024], [10.846, 2.474, 16.222], [2.797, 3.818, 19.955], [1.613, 5.429, 19.961], [8.349, 10.977, 19.837], [10.852, 10.857, 22.214], [8.66, 7.185, 17.887], [3.636, 4.218, 18.179], [5.6, 10.858, 22.218], [7.076, 7.356, 23.599], [3.117, 2.111, 23.982], [5.929, 9.106, 24.031], [5.51, 8.857, 18.851], [9.74, 2.108, 22.498], [8.164, 1.868, 15.406], [3.074, 3.862, 22.023], [8.327, 7.362, 22.013], [8.226, 7.472, 19.897], [6.38, 4.115, 19.057], [3.117, 9.11, 23.98], [4.489, 9.107, 22.508], [9.564, 9.042, 20.177], [0.517, 9.346, 18.4], [5.929, 5.607, 24.031], [8.369, 9.109, 23.968], [9.108, 5.612, 20.244], [2.999, 10.833, 19.802], [2.548, 8.081, 16.61], [0.675, 9.106, 24.028], [5.6, 3.858, 22.218], [7.025, 2.013, 20.322], [7.076, 10.856, 23.6], [9.74, 9.108, 22.498], [2.032, 6.557, 15.531], [4.288, 2.158, 20.338], [0.684, 8.918, 16.364], [5.601, 7.357, 22.216], [4.487, 5.607, 22.51], [3.074, 10.864, 22.024], [6.342, 6.993, 19.425], [10.508, 7.378, 14.436], [1.967, 2.09, 19.356], [10.614, 5.431, 17.988], [6.602, 4.009, 15.15], [4.73, 10.756, 18.506], [3.099, 0.839, 14.756], [1.318, 7.44, 18.378], [3.851, 6.758, 13.834], [7.355, 1.106, 18.07], [10.297, 1.641, 13.882], [8.154, 7.364, 15.268], [2.608, 2.066, 16.811], [5.623, 10.724, 15.767], [6.597, 8.666, 17.084], [7.54, 9.069, 13.274], [5.259, 2.492, 16.79]]}, "run_times": ["melt and quench of 2 cells with the learned potential PET-MAD, 64 runs (160 atoms): 2,020 to 5,320 s each on 4 vCPUs (AMD EPYC, Intel Xeon).", "r²SCAN relaxation, 127 runs (160 atoms): 115 to 1,219 s each on 16 vCPUs (AMD EPYC, Intel Xeon).", "HSE06 single point, 4 runs (160 atoms): 393 to 486 s each on 16 vCPUs (AMD EPYC)."]}